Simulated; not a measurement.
{"material": "amorphous SiO₂/largely crystalline HfO₂ with an oxide layer of 50% Nd and 50% Sc", "family": "dipole layers between amorphous silica and largely crystalline hafnia", "design": {"dopant": "Sc", "codopant": "Nd", "share": 50}, "added_cations_1e14_per_cm2": {"Nd": 3.63, "Sc": 3.63}, "method": "Learned potentials made this structure. NEP89 quenched the two films, and PET-MAD relaxed them, and then, with every mass set to 25 u, melted the middle of the stack at 5000 K, held it at 3200 K for 4.5 ps, cooled it to 1400 K in 9 ps and then to 100 K, and relaxed it. r²SCAN in our DFT code at 500 eV (PAW, Γ point, dipole correction) then relaxed it for up to 12 steps, towards 0.12 eV/Å. Atoms tagged 0 stayed where the potentials put them, and those tagged 2 moved as one body. The undoped stacks' and crystalline oxides' values were calculated beforehand in our DFT code, with the same PAW files. A threshold shift is the vacuum step of a blank, which is the same stack with a layer of HfO₂, less this stack's. The learned potential is poor for open 4f shells, so it melted La in place of Nd, and only the DFT relaxation tells the two apart. There Nd is trivalent, with its 4f electrons held in the core, so their levels are left out of the gap.", "check_against_measurements": "This method missed its check: for six elements, differences between mean shifts were 0.32 V off, where 0.25 was allowed and predicting no change gives 0.44. That supports a large change's direction, and not its size. The other quantities are unchecked. No measured shift was compared for Nd. Measured with Sc alone, in other stacks: −0.05 V for a whole film of its oxide, with fixed charge taken out (Adachi et al., ECS Transactions 11(4), 157, 2007).", "limits": "There is no silicon channel, gate metal or fixed charge, and the layer was put at the interface by hand. The potentials have no explicit long-range electrostatics. PET-MAD's energies favour large dipoles more than r²SCAN's do, so it probably exaggerates differences between layers. The slab's free faces can set its gap. The melt's height is fixed by an assumed volume for each oxide, which the added thickness mostly repeats.", "note": "This is one small glass. Its step scatters from glass to glass by 0.6 to 1.2 V, depending on the layer, so only the mean of many is a prediction. A state's shares are as our DFT code divides it among the atoms, and another division would give other shares.", "caution": "Some of these results are doubtful; see the notes after them.", "zero_of_the_shifts": "The blank only adds HfO₂ to HfO₂, which should shift nothing, yet its vacuum step lies 0.26 ± 0.05 V from that of the stack with no layer, for an unknown cause. So the zero of these shifts is unsure by about that much, and those from the blank were mostly more negative than the measured ones.", "threshold_shift_of_all_cells_V": {"mean": -0.433, "standard_error": 0.063, "cells": 128, "mean_from_the_stack_with_no_layer": -0.168}, "r2SCAN": {"vacuum_step_hafnia_less_silica_eV": -2.046, "slab_gap_eV": 3.647, "highest_filled_state_shares": {"O": 0.94, "Si": 0.02, "Hf": 0.01, "Nd": 0.01, "Sc": 0.01}, "lowest_empty_state_shares": {"O": 0.4, "Si": 0.0, "Hf": 0.59, "Nd": 0.0, "Sc": 0.01}, "threshold_shift_V": 0.401, "largest_force_left_eV_per_angstrom": 0.547, "dopants": {"Nd": {"effective_coordination_number": 5.25, "oxygen_bond_angstrom": 2.417, "share_of_its_oxygens_on_Si": 0.48, "share_of_its_oxygens_on_Hf": 0.52}, "Sc": {"effective_coordination_number": 4.49, "oxygen_bond_angstrom": 2.04, "share_of_its_oxygens_on_Si": 0.35, "share_of_its_oxygens_on_Hf": 0.59}}, "Si_O_Si_bridges": 42, "oxygens_on_one_Si": 12, "O_O_bonds": 0}, "structure_from_the_learned_potentials": {"cell_angstrom": [10.5, 10.5, 29.0], "elements": "O O O O O O Si Si Si O O O Si O Si Si Si Si O O O O O Si O O O Si O O Si O O O Si O O O Si O O Si O O O O O Si Si O Si O O O O O Si O O Si O Si O Si Si Si O O Si O O O O Hf Hf O Hf Hf O O Hf O O O Hf O O O O O O O Hf O Hf O O O O O Hf Hf O O O Hf Hf Hf O Hf O Hf O O O Hf O Hf O O O O O Hf O O O O O Hf O O Hf O Hf O O O Hf O O Hf Hf O Nd Sc Nd Sc O O O O O O O Sc O Nd O O O O Nd Sc", "tags": "11001100000011010001100001110101101101101100000100001011100001010101011112222112122221212122212121222122211211112112121221211112221211111111221211111111111111111111", "positions_angstrom": [[0.928, 6.54, 11.811], [3.754, 5.848, 11.008], [2.245, 6.961, 5.967], [9.739, 0.756, 5.18], [0.426, 1.349, 10.891], [6.594, 10.06, 10.459], [4.377, 3.445, 6.748], [8.325, 4.834, 6.529], [2.793, 5.748, 6.896], [3.972, 4.904, 6.116], [1.731, 2.239, 8.819], [9.006, 8.667, 5.508], [0.357, 9.839, 13.968], [9.613, 8.988, 14.633], [6.05, 4.673, 8.757], [6.225, 0.214, 11.928], [5.438, 9.182, 6.585], [8.047, 7.608, 6.305], [8.058, 1.578, 6.951], [0.525, 4.039, 10.46], [3.928, 8.199, 10.286], [2.16, 9.079, 7.718], [0.265, 2.458, 6.757], [9.608, 6.411, 8.54], [4.755, 3.789, 8.309], [6.682, 3.876, 10.016], [5.562, 6.38, 13.156], [0.758, 10.288, 11.139], [3.973, 8.956, 5.91], [9.887, 4.91, 12.742], [6.451, 1.424, 6.829], [5.905, 1.73, 11.508], [4.778, 5.049, 15.756], [10.213, 9.863, 7.388], [10.448, 5.364, 11.251], [7.696, 3.424, 12.391], [1.187, 9.284, 5.31], [5.623, 6.174, 9.261], [3.74, 9.632, 11.012], [9.506, 5.06, 7.642], [9.454, 6.033, 10.112], [3.464, 5.871, 15.165], [5.422, 9.258, 8.228], [1.712, 4.614, 7.367], [3.032, 2.526, 6.635], [6.487, 8.022, 6.178], [5.645, 2.652, 6.117], [4.126, 6.7, 9.654], [9.346, 2.083, 6.091], [3.34, 6.514, 8.208], [2.411, 8.58, 6.182], [6.914, 4.845, 7.376], [8.762, 0.562, 16.451], [8.411, 7.38, 7.914], [0.464, 9.445, 9.826], [10.425, 9.716, 12.387], [1.346, 2.627, 10.381], [0.404, 7.352, 8.311], [8.251, 6.157, 5.592], [1.647, 2.975, 7.39], [6.047, 0.08, 6.025], [4.461, 5.453, 12.42], [5.942, 1.275, 8.362], [6.388, 3.277, 11.522], [10.173, 9.781, 5.767], [5.58, 10.491, 9.241], [8.738, 3.546, 5.607], [4.129, 0.245, 9.918], [0.667, 8.96, 8.332], [2.463, 2.724, 11.535], [3.224, 5.315, 13.58], [4.767, 9.894, 12.325], [3.663, 6.383, 18.127], [1.99, 4.394, 22.287], [8.988, 4.388, 22.293], [0.239, 0.253, 21.995], [0.244, 6.978, 23.388], [7.181, 7.985, 19.74], [0.26, 7.072, 17.688], [7.242, 5.503, 22.008], [8.741, 0.112, 18.442], [7.242, 0.254, 22.002], [5.493, 5.834, 23.819], [0.223, 2.974, 21.804], [3.74, 1.725, 23.388], [6.893, 1.19, 18.989], [1.989, 0.585, 23.805], [4.043, 7.387, 15.179], [5.487, 3.022, 23.773], [8.838, 6.952, 19.399], [1.999, 8.278, 23.751], [3.758, 8.227, 21.8], [0.235, 1.726, 23.387], [1.655, 1.143, 16.818], [3.748, 6.98, 23.388], [8.166, 5.953, 14.918], [8.994, 8.275, 23.765], [10.068, 3.424, 15.14], [1.994, 5.838, 23.811], [1.982, 3.024, 23.754], [5.494, 9.64, 22.284], [7.406, 3.019, 19.658], [8.99, 0.58, 23.813], [3.743, 0.254, 21.993], [5.498, 8.276, 23.763], [5.443, 10.404, 18.3], [3.637, 7.876, 19.626], [5.493, 4.389, 22.296], [6.822, 3.156, 15.193], [3.612, 2.927, 19.67], [2.096, 4.257, 20.088], [5.103, 2.749, 15.934], [5.485, 0.579, 23.811], [7.19, 9.228, 18.097], [0.332, 4.266, 17.977], [7.238, 1.726, 23.395], [8.869, 9.433, 20.17], [8.989, 9.639, 22.286], [3.669, 9.236, 17.986], [8.997, 5.832, 23.817], [3.748, 2.975, 21.807], [9.32, 1.953, 18.986], [3.746, 5.502, 22.003], [2.108, 0.19, 18.48], [3.754, 2.19, 14.637], [5.469, 3.937, 20.093], [7.146, 4.137, 18.075], [8.981, 3.023, 23.771], [7.236, 2.973, 21.81], [1.992, 9.644, 22.28], [6.367, 8.7, 15.105], [0.24, 5.5, 22.002], [5.389, 5.337, 18.184], [2.068, 9.377, 20.138], [0.142, 8.075, 19.522], [8.992, 4.181, 20.214], [0.166, 9.809, 18.369], [4.018, 1.079, 19.081], [0.274, 3.233, 19.662], [5.579, 6.737, 19.718], [0.238, 8.225, 21.802], [7.246, 6.98, 23.395], [6.263, 6.726, 15.067], [7.248, 8.224, 21.805], [1.901, 2.957, 13.639], [7.867, 9.971, 14.912], [8.898, 5.612, 17.326], [1.724, 5.777, 17.979], [1.815, 6.935, 19.74], [5.094, 3.998, 12.203], [6.592, 6.542, 17.114], [0.477, 0.919, 14.315], [1.996, 5.648, 15.786], [5.285, 0.717, 16.428], [1.719, 1.804, 19.605], [8.385, 3.992, 14.095], [7.196, 0.079, 13.177], [0.379, 6.755, 13.939], [1.708, 8.994, 14.309], [4.271, 3.532, 17.809], [5.432, 9.31, 20.114], [2.297, 9.995, 11.594], [3.988, 9.7, 14.871], [10.407, 1.748, 16.086]]}, "structure_after_r2SCAN": {"cell_angstrom": [10.5, 10.5, 29.0], "elements": "O O O O O O Si Si Si O O O Si O Si Si Si Si O O O O O Si O O O Si O O Si O O O Si O O O Si O O Si O O O O O Si Si O Si O O O O O Si O O Si O Si O Si Si Si O O Si O O O O Hf Hf O Hf Hf O O Hf O O O Hf O O O O O O O Hf O Hf O O O O O Hf Hf O O O Hf Hf Hf O Hf O Hf O O O Hf O Hf O O O O O Hf O O O O O Hf O O Hf O Hf O O O Hf O O Hf Hf O Nd Sc Nd Sc O O O O O O O Sc O Nd O O O O Nd Sc", "tags": "11001100000011010001100001110101101101101100000100001011100001010101011112222112122221212122212121222122211211112112121221211112221211111111221211111111111111111111", "positions_angstrom": [[0.811, 6.074, 12.226], [3.729, 5.671, 10.901], [2.245, 6.961, 5.967], [9.739, 0.756, 5.18], [0.538, 1.307, 11.009], [6.563, 9.991, 10.395], [4.377, 3.445, 6.748], [8.325, 4.834, 6.529], [2.793, 5.748, 6.896], [3.972, 4.904, 6.116], [1.731, 2.239, 8.819], [9.006, 8.667, 5.508], [0.122, 9.702, 13.907], [9.342, 8.836, 14.504], [6.05, 4.673, 8.757], [6.173, 0.154, 11.835], [5.438, 9.182, 6.585], [8.047, 7.608, 6.305], [8.058, 1.578, 6.951], [0.263, 3.874, 10.705], [3.887, 8.096, 10.316], [2.16, 9.079, 7.718], [0.265, 2.458, 6.757], [9.608, 6.411, 8.54], [4.755, 3.789, 8.309], [6.793, 3.784, 9.874], [5.457, 6.307, 13.048], [0.776, 10.228, 11.184], [3.973, 8.956, 5.91], [9.08, 5.245, 12.552], [6.451, 1.424, 6.829], [5.736, 1.63, 11.344], [4.578, 4.902, 15.612], [10.213, 9.863, 7.388], [10.187, 5.287, 11.364], [7.89, 2.846, 12.075], [1.187, 9.284, 5.31], [5.646, 6.157, 9.292], [3.705, 9.55, 10.97], [9.506, 5.06, 7.642], [9.504, 6.074, 10.096], [3.236, 5.622, 14.899], [5.422, 9.258, 8.228], [1.712, 4.614, 7.367], [3.032, 2.526, 6.635], [6.487, 8.022, 6.178], [5.645, 2.652, 6.117], [4.122, 6.629, 9.642], [9.346, 2.083, 6.091], [3.34, 6.514, 8.208], [2.411, 8.58, 6.182], [6.914, 4.845, 7.376], [8.423, 0.568, 16.122], [8.411, 7.38, 7.914], [0.544, 9.475, 9.814], [10.348, 9.554, 12.296], [1.314, 2.634, 10.382], [0.404, 7.352, 8.311], [8.251, 6.157, 5.592], [1.647, 2.975, 7.39], [6.047, 0.08, 6.025], [4.485, 5.262, 12.277], [5.942, 1.275, 8.362], [6.511, 3.063, 11.312], [10.173, 9.781, 5.767], [5.54, 10.492, 9.22], [8.738, 3.546, 5.607], [4.051, 0.16, 9.864], [0.667, 8.96, 8.332], [2.52, 2.86, 11.392], [3.275, 4.959, 13.379], [4.747, 9.81, 12.262], [3.171, 6.057, 17.651], [1.464, 4.029, 21.728], [8.461, 4.022, 21.734], [-0.288, -0.113, 21.437], [-0.283, 6.612, 22.83], [6.645, 7.575, 19.078], [-0.207, 6.535, 17.127], [6.715, 5.138, 21.45], [8.309, -0.24, 17.984], [6.715, -0.112, 21.443], [4.966, 5.468, 23.261], [-0.304, 2.609, 21.246], [3.213, 1.359, 22.829], [6.37, 0.823, 18.498], [1.462, 0.219, 23.246], [3.744, 7.152, 14.943], [4.961, 2.657, 23.214], [8.395, 6.585, 18.988], [1.472, 7.912, 23.193], [3.231, 7.861, 21.241], [-0.292, 1.36, 22.828], [1.091, 1.107, 16.657], [3.222, 6.614, 22.829], [7.897, 5.865, 14.934], [8.468, 7.909, 23.206], [9.849, 3.455, 14.572], [1.468, 5.472, 23.252], [1.456, 2.659, 23.196], [4.968, 9.274, 21.725], [6.901, 2.61, 19.164], [8.464, 0.214, 23.254], [3.217, -0.112, 21.435], [4.972, 7.91, 23.204], [4.98, 10.074, 17.749], [3.137, 7.539, 19.094], [4.967, 4.023, 21.737], [6.524, 3.043, 14.758], [3.084, 2.532, 19.148], [1.549, 3.9, 19.472], [4.861, 2.562, 15.594], [4.959, 0.214, 23.252], [6.78, 8.956, 17.518], [-0.206, 3.648, 17.372], [6.711, 1.36, 22.836], [8.375, 9.029, 19.634], [8.463, 9.273, 21.727], [3.181, 8.935, 17.423], [8.47, 5.467, 23.258], [3.221, 2.61, 21.248], [8.752, 1.472, 18.865], [3.219, 5.136, 21.444], [1.625, -0.164, 18.003], [3.425, 2.168, 14.382], [4.95, 3.579, 19.595], [6.517, 3.631, 17.511], [8.455, 2.657, 23.212], [6.709, 2.607, 21.251], [1.466, 9.278, 21.721], [6.02, 8.532, 14.859], [-0.286, 5.135, 21.444], [4.885, 4.982, 17.879], [1.558, 8.994, 19.607], [-0.336, 7.677, 18.988], [8.49, 3.859, 19.595], [-0.3, 9.38, 17.818], [3.537, 0.73, 18.52], [-0.207, 2.735, 19.154], [4.972, 6.375, 19.42], [-0.289, 7.86, 21.244], [6.72, 6.614, 22.836], [5.989, 6.591, 14.969], [6.721, 7.858, 21.246], [1.611, 3.003, 13.402], [7.557, 9.796, 14.756], [8.397, 5.138, 17.155], [1.283, 5.256, 17.549], [1.317, 6.549, 19.217], [5.431, 3.994, 12.08], [6.258, 6.366, 17.174], [0.205, 0.804, 14.164], [1.738, 5.258, 15.387], [4.945, 0.488, 15.941], [1.268, 1.35, 19.323], [8.088, 3.897, 13.702], [7.177, 0.05, 13.042], [-0.222, 6.522, 14.206], [1.426, 8.864, 14.377], [3.681, 3.268, 17.367], [4.956, 8.934, 19.52], [2.306, 9.881, 11.692], [3.686, 9.421, 14.488], [10.016, 1.841, 15.75]]}, "notes_on_the_results": {"known_limit": "Where our DFT code holds a lanthanide's 4f shell in the core, it uses pslibrary's PAW files with an added f projector. That projector was set by agreement with VASP, so a repeat in VASP isn't wholly independent. "}, "run_times": ["melt and quench of 2 cells with the learned potential PET-MAD, 64 runs (164 atoms): 2,202 to 6,378 s each on 4 vCPUs (AMD EPYC, Intel Xeon).", "r²SCAN relaxation in our DFT code, 128 runs (164 atoms): 132 to 704 s each on 16 vCPUs (AMD EPYC, Intel Xeon).", "HSE06 single point in our DFT code, 4 runs (164 atoms): 435 to 778 s each on 16 vCPUs (AMD EPYC)."]}